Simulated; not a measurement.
{"formula": "Na2NiF4", "space_group": "Pbca", "property": "magnetic ground state among collinear orders", "method": {"name": "r²SCAN+U (U = 2.4 eV on Ni)", "program": "dft", "known_error": "On oxides and halides with a U in our tests, it told rightly whether a magnet has a net moment or is an antiferromagnet in 158 of 184, missed measured ordered moments by 0.3 μB on average, and gave an order to 10 of 11 that really have none. Its competing phases and elements may have used any of our builds. Put on one zero, their energies agreed within 0.13 meV per atom in nine of ten, but about one magnetic run in fifty ended in another state."}, "notes": ["The moments are spins alone, and a site's is that within a sphere whose radius is about 0.4 of its atom's shortest bond.", "A label such as F1 counts that element's sites, in the structure's order.", "In our tests on five chlorides and bromides, the gap in r²SCAN with a U was up to 1.5 eV too narrow. We have tested no fluoride, whose gap may be several eV too narrow."], "caution": "Some of these results are doubtful; see the notes after them.", "structure": {"cell": {"a": 5.382, "b": 5.605, "c": 11.386}, "sites": [["Na", "8c", 0.0043, 0.0696, 0.3477], ["Ni", "4a", 0, 0, 0], ["F", "8c", 0.0948, 0.035, 0.8333], ["F", "8c", 0.1944, 0.1992, 0.5367]], "relaxed_in": "r²SCAN+U (U = 2.4 eV on Ni)", "starting_structure": "a calculated one from the Alexandria database"}, "values": {"magnetic_order": "antiferromagnetic", "kind_of_order_is_decided_in_this_method": true, "net_moment_μB_per_formula_unit": 0.0, "site_moments_μB": {"Ni": [1.73, -1.73], "F1": [0.03, -0.03]}, "list_of_orders": [{"order": "the ground state's order (spins opposed in all of the Ni–Ni pairs at 3.89 Å, none at 5.38 Å, none at 6.30 Å and all at 6.35 Å)", "energy_meV_per_magnetic_atom": -27}, {"order": "spins opposed in all of the Ni–Ni pairs at 3.89 Å, none at 5.38 Å, half at 6.30 Å and half at 6.35 Å", "energy_meV_per_magnetic_atom": -27}, {"order": "spins opposed in all of the Ni–Ni pairs at 3.89 Å, none at 5.38 Å, all at 6.30 Å and none at 6.35 Å", "energy_meV_per_magnetic_atom": -27}, {"order": "spins opposed in half of the Ni–Ni pairs at 3.89 Å, all at 5.38 Å, half at 6.30 Å and half at 6.35 Å", "energy_meV_per_magnetic_atom": -13.7}, {"order": "parallel spins", "energy_meV_per_magnetic_atom": 0}]}, "ground_state": {"method": "r²SCAN+U", "program": "dft", "energy_above_hull_meV_per_atom": 15}, "notes_on_the_results": {"notes": ["By their coarse meshes of k-points, the list's energies can be several meV off.", "Another structure of this formula, one built by analogy with a form of Na₂CuF₄, in space group Pbam, lies 15 meV per atom below the crystal.", "Spins are opposed in all of the Ni–Ni pairs at 3.89 Å and in none at 5.38 Å. The spins form alternating (010) layers, 2.8 Å apart. The pairs that F bridges at over 140° are Ni–F–Ni at 3.89 Å (146°), all opposed.", "This is the lowest state found from 15 collinear starts. The list's distances and energies, per Ni, are from rougher runs with fewer k-points, on the structure relaxed from parallel spins. With the full k-points, and relaxed only where that promised a gain, this state lies 27 meV per Ni below parallel spins. Relaxing this order promised next to no gain, so its structure is the one to which the parallel start relaxed. The list leaves out further states, from −13.7 up."]}}